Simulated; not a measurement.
{"material": "amorphous As₂₃In₇S₇₀", "nominal_atomic_percent": {"As": 23.0, "In": 7.0, "S": 70.0}, "how_its_cells_were_made": "A learned potential (a NEP) cooled 6 melts of about 100 atoms (starting temperature 1200 K) at 0.7 K/ps, under 0.3 GPa, and another, PET-MAD, annealed them. VASP, in r²SCAN+rVV10 without spin, then relaxed each glass's atoms and volume at 0 K. The melts were cooled under a load, which was chosen to bring six trial glasses near their measured densities. So fast a quench leaves more disorder than a real glass has, and the composition may really crystallise or unmix.", "cell": "Number 2 of 5. One cell's values scatter about the glass's.", "atoms_in_the_cell": {"As": 23, "In": 7, "S": 70}, "structure": {"method": "A learned potential's quench, last relaxed in r²SCAN+rVV10 by our DFT code.", "cubic_cell_side_angstrom": 13.902, "positions_angstrom": {"As": [[7.56, 11.99, 11.63], [0.22, 7.17, 2.55], [3.23, 3.2, 5.17], [10.21, 10.92, 13.24], [3.32, 7.56, 12.1], [3.14, 8.33, 3.43], [9.99, 3.3, 1.98], [5.69, 5.23, 5.23], [11.38, 11.14, 6.62], [10.3, 8.01, 0.05], [2.37, 11.63, 8.96], [6.33, 1.04, 9.79], [6.38, 3.92, 0.58], [4.79, 10.21, 7.29], [10.99, 0.71, 6.68], [9.57, 0.41, 0.82], [1.27, 4.93, 8.93], [0.53, 0.37, 13.06], [12.59, 3.3, 13.38], [9.02, 3.35, 5.29], [12.11, 7.63, 8.61], [13.06, 12.1, 4.03], [1.52, 10.49, 12.29]], "In": [[9.99, 6.39, 10.92], [6.82, 4.93, 11.05], [6.54, 8.43, 10.76], [4.1, 6.8, 8.34], [11.76, 4.41, 7.19], [8.93, 2.78, 8.79], [0.58, 6.38, 5.91]], "S": [[9.05, 6.67, 1.52], [5.05, 5.34, 1.77], [8.41, 0.51, 9.85], [7.57, 11.58, 6.18], [12.18, 5.55, 9.51], [3.22, 10.54, 2.81], [10.53, 12.77, 7.95], [13.36, 1.57, 0.74], [3.44, 4.44, 8.68], [13.54, 11.71, 6.21], [7.48, 10.54, 9.96], [2.27, 7.38, 1.56], [5.54, 0.68, 11.91], [5.43, 1.9, 1.2], [7.9, 8.44, 5.12], [12.02, 6.94, 6.38], [6.26, 3.04, 8.98], [9.1, 4.71, 7.12], [0.31, 10.7, 9.14], [9.94, 8.02, 9.06], [11.88, 4.3, 1.39], [10.66, 10.77, 1.53], [9.15, 4.03, 10.99], [1.44, 12.81, 0.66], [2.64, 10.87, 6.88], [5.18, 10.46, 2.14], [6.34, 6.04, 3.19], [0.31, 5.28, 3.7], [5.5, 3.01, 4.88], [9.32, 2.37, 13.81], [13.66, 11.22, 11.04], [1.18, 8.26, 12.24], [10.57, 13.23, 13.09], [1.0, 8.57, 4.3], [2.41, 1.66, 12.95], [1.43, 7.12, 8.16], [3.94, 8.67, 10.21], [9.72, 8.61, 4.03], [6.55, 6.5, 9.1], [11.42, 2.11, 8.44], [0.38, 11.09, 0.26], [7.82, 7.01, 12.35], [0.43, 3.98, 6.99], [7.58, 13.37, 1.41], [5.31, 12.56, 11.87], [1.98, 0.03, 8.7], [3.42, 5.46, 4.94], [4.64, 8.19, 6.33], [5.31, 13.52, 8.29], [4.76, 9.19, 13.02], [10.04, 6.74, 3.32], [5.39, 8.76, 1.06], [8.19, 9.63, 6.71], [11.18, 3.37, 4.81], [7.97, 10.74, 13.49], [1.5, 3.19, 11.92], [11.65, 6.76, 12.76], [13.48, 0.47, 4.12], [10.51, 1.12, 2.7], [11.81, 9.05, 1.43], [2.41, 2.73, 3.1], [6.78, 1.03, 2.47], [5.67, 11.3, 5.48], [8.77, 1.29, 6.36], [2.79, 0.72, 3.31], [0.64, 4.51, 13.25], [1.48, 0.15, 4.81], [3.64, 0.52, 7.59], [5.15, 4.01, 12.61], [10.83, 11.97, 4.57]]}}, "density": {"method": "The volume that VASP's r²SCAN+rVV10 gave after the learned potential's quench.", "known_error": "It was about 4% under the measured density in 32 chalcogenide glasses and films.", "g_per_cm3": 2.95}, "thermal_conductivity": {"method": "Calculated by the harmonic theory of Allen and Feldman, in r²SCAN+rVV10 without spin, by our plane-wave PAW DFT code. That relaxed the cell's atoms again at its volume, to 0.003 eV/Å, and found its force constants by perturbation theory, at 300 eV and Γ. They were interpolated to 4×4×4 wavevectors, with the long-ranged forces of the Born charges. A mode's diffusivity sums its couplings to the others by the heat flux, and we gave that sum's delta function a Gaussian's standard deviation of 0.58 meV, which is four spacings of the lower half of the modes. The modes have Bose–Einstein statistics, and the structure is frozen at every temperature. Anharmonicity, the long free paths of sound waves, any electrons' heat and a film's interfaces are left out.", "known_error": "It usually reads low, and it failed its check on changes. For about 35 chalcogenide glasses and films at room temperature, it gave a median of about 0.75 of the measured value, and 0.6 to 1.15 for eight in ten. Most bulk selenides read about 0.7, as did Ge₂Sb₂Te₅, the best-measured film, while one laboratory's films and two Te-rich glasses mostly read high. It followed the changes among bulk Ge–Ga–Se glasses, but among like tellurides it did worse than assuming none. Other temperatures are unchecked, and many such glasses soften or crystallise below 600 K.", "cautions": ["Some of these results are doubtful; see the notes after them."], "at_300_k_w_per_m_k": 0.164, "along_x_y_and_z_at_300_k_w_per_m_k": [0.172, 0.161, 0.159], "by_temperature_w_per_m_k": {"100 K": 0.138, "150 K": 0.151, "200 K": 0.158, "250 K": 0.162, "300 K": 0.164, "400 K": 0.166, "500 K": 0.167, "600 K": 0.168}, "notes_on_the_results": {"cautions": ["In this cell, some interpolated modes away from Γ are imaginary, and are left out."]}}, "dielectric_response": {"method": "Perturbation theory in r²SCAN+rVV10 by our DFT code, on one shifted k-point, with the ions' part from the harmonic modes at Γ. One soft mode can dominate that part in a cell.", "known_error": "These weren't checked against measurements, and defect levels in a quenched cell's gap can inflate them. In 99 chalcogenide cells the electronic constant was a median 6% above that of a method in VASP, and the static one 9%.", "electronic_dielectric_constant": 5.51, "static_dielectric_constant": 8.79, "mean_born_charges_e": {"As": 1.81, "In": 3.16, "S": -0.91}}, "notes_on_the_results": {"remarks": ["One melt gave no relaxation. The relaxation stalled."]}, "run_times": ["r²SCAN+rVV10 relaxation, perturbation theory with a field and Allen–Feldman sums in our DFT code (100 atoms): 647 s on 16 vCPUs (AMD EPYC)."]}